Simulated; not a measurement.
{"step": "O–H → bare O + H on a nearby anion", "site": "a dangling bond on O, backed by one Al and one H", "place": "0.9 Å into the amorphous Al₂O₃ from interface 2, monolayer WSe₂ over amorphous Al₂O₃", "stack": "amorphous Al₂O₃ on monolayer WSe₂", "series": ["the step X–H → bare X + H on a nearby anion (X is the site's own atom), at the dangling bonds in a stack of amorphous Al₂O₃ on monolayer WSe₂"], "model": "The clean cell has 220 atoms and is 13.2 × 11.4 Å in the plane. It repeats 6 Å of monolayer WSe₂ and 13 Å of amorphous Al₂O₃, with no vacuum. The periodic stack alternates unstrained monolayer WSe₂ with amorphous Al₂O₃, whose outermost O atoms are 11 Å apart, across van der Waals gaps. The oxide's faces have 2.7 H atoms per nm², in six hydroxyl groups and one water molecule that is bound to Al. The oxide was melted and quenched alone, between flat walls, on the learned potential NEP89, and then annealed on the learned potential PET-MAD, while a restraint kept the film from polarising along the normal. This one was chosen from 8 that r²SCAN+rVV10 relaxed, by their energies, gaps, built-in fields and odd coordinations. r²SCAN+rVV10 aged it by keeping whichever of 126 local disturbances lowered it, and relaxed its atoms and its period. It is one model of many possible local structures.", "method": "Plane-wave PAW DFT in our DFT code, with waves that fade out about a cutoff of 510 eV and end at 561, the one k-point (¼, ¼, ¼) and 0.01 eV of Gaussian smearing. A model of springs sketched routes for this step, with its possible partners and the sides from which they meet. A learned potential followed those, and proposed 3 routes. The meta-GGA r²SCAN took a single point at each one's top, and relaxed the ends of the lowest 2, with all atoms free in a fixed lattice. It ran a climbing-image nudged elastic band of five inner images on 1 of them. The screened hybrid HSE06 then relaxed that route's ends and band again. The values in the double range-separated hybrid HISS are single points on HSE06's structures. The values in the GGA RPBE are single points on r²SCAN's structures. In this stack r²SCAN has rVV10 and HSE06 has D3(BJ), and the others have no dispersion. The periodic images of each stage's fitted dipole are removed by this study's own model of layered dielectrics. In the model that corrects for periodic images, the sheet has its bulk crystal's permittivities over one layer's spacing, and a further 0.6 Å of vacuum, with smoothed edges, parts it from the insulator on each side. That width was fitted to the far atoms' potentials in 58 charged states of such stacks with glasses, and in five with h-BN. Every functional's start, top and end were solved with a search for lower electronic states. This is one step at one site of one model, and another mechanism can be lower. The energies have no vibrations, tunnelling or temperature.", "known_errors": "Against 10 measured activation energies of H₂'s reaction with dangling bonds and of the H's loss, with zero-point terms, HSE06 was 0.35 eV off on average (16% of their size). That missed our marks, but beat predicting no change between like cases. The others' mean misses were: HISS 0.36 eV (17%), r²SCAN 0.39 eV (18%). At the Si and Ge of a channel, its barriers counted from H₂ in the gas were on average 0.33 eV too low (21%), and its energies to free an H atom 0.48 eV too high (18%). Some of the measured barriers count from H₂ dissolved in the oxide, which could move that first error by 0.1 eV (6%) either way. Those are all in Si, SiGe, SiC or SiO₂, and no other material's, passivant's or step's energy was checked. In 162 cases drawn at random, a wider search from another seed found a top over 0.1 eV lower in r²SCAN for 11, by up to 1.05 eV (65% of its barrier). In 124 cases, VASP's r²SCAN barrier on the same structures differed by 0.01 eV on average (0.9%).", "conventions": "The reaction energy is the end's less the start's. Each is this route's own local minimum, with the reactants or the products side by side, and their lowest form can lie well under it. Atoms keep their numbers in the clean stack, but for added ones and the site's own H, which follow those, and z runs across the layers. Each near atom is given in one periodic image, so a bond may cross the cell's edge. An IAO charge is an atom's charge in our DFT code's intrinsic atomic orbitals.", "bonds_in_HSE06": {"broken": ["Al68–O166", "Al87–O166", "Al110–O205", "O162–H221"], "formed": ["Al87–O205", "Al88–O153", "O166–H221"]}, "barrier_eV": {"HSE06": 0.96, "HISS": 0.96, "r²SCAN": 0.94, "RPBE": 0.9}, "reverse_barrier_eV": {"HSE06": 0.13, "HISS": 0.2, "r²SCAN": 0.1, "RPBE": 0.04}, "reaction_energy_eV": {"HSE06": 0.83, "HISS": 0.76, "r²SCAN": 0.84, "RPBE": 0.86}, "agreement_of_the_functionals": {"spread_of_the_barrier": "0.06 eV, or 6% of HSE06's barrier", "all_give_the_reaction_energy_one_sign": true}, "paths": {"HSE06": {"distance_along_it_angstrom": [0.0, 1.03, 1.94, 2.83, 3.88, 4.51, 5.18], "uncorrected_energy_eV": [0.0, 0.0, 0.08, 0.34, 0.97, 0.85, 0.84], "lengths_angstrom": {"Al68–O166": [1.92, 1.92, 1.92, 1.93, 2.35, 2.62, 2.64], "Al87–O166": [2.06, 2.06, 2.08, 2.37, 2.7, 2.74, 2.74], "Al87–O205": [2.68, 2.68, 2.64, 2.2, 2.01, 2.0, 2.0], "Al88–O153": [2.58, 2.59, 2.53, 2.44, 2.43, 2.21, 2.13], "Al110–O205": [1.96, 1.96, 1.96, 2.23, 2.39, 2.44, 2.45], "O162–H221": [1.01, 1.01, 0.98, 0.97, 1.25, 1.69, 1.73], "O166–H221": [2.65, 2.65, 2.59, 2.18, 1.17, 0.99, 0.98]}}, "r²SCAN": {"distance_along_it_angstrom": [0.0, 0.94, 1.76, 2.6, 3.55, 4.22, 4.8], "uncorrected_energy_eV": [0.0, 0.01, 0.12, 0.42, 0.94, 0.85, 0.85], "lengths_angstrom": {"Al68–O166": [1.93, 1.93, 1.92, 1.96, 2.36, 2.61, 2.62], "Al87–O166": [2.07, 2.07, 2.13, 2.43, 2.72, 2.74, 2.74], "Al87–O205": [2.68, 2.69, 2.58, 2.11, 2.01, 2.0, 2.0], "Al88–O153": [2.52, 2.51, 2.38, 2.19, 2.14, 2.11, 2.12], "Al110–O205": [1.97, 1.97, 2.0, 2.34, 2.43, 2.47, 2.49], "O162–H221": [1.02, 1.02, 0.99, 0.98, 1.26, 1.66, 1.73], "O166–H221": [2.64, 2.62, 2.53, 2.01, 1.17, 1.0, 0.99]}}}, "hydrogen's_vibrations_in_r²SCAN": {"moving_atoms_with_all_others_held": ["H221"], "harmonic_modes_per_cm": {"start": [965, 1415, 2623], "top": ["511i", 1423, 1568], "end": [799, 1040, 3145]}, "zero_point_energy_to_add_eV": {"barrier": {"H": -0.125, "D": -0.088}, "reverse_barrier": {"H": -0.124, "D": -0.087}, "reaction_energy": {"H": -0.001, "D": -0.001}}}, "rates": {"about": "Estimates as (kT/h) exp(−barrier/kT), with any zero-point term above, and with no entropy or tunnelling. They are for atoms that already lie as at that end, so the supply of a reactant isn't in them. A barrier under 0.15 eV has none, nor has a path with no top between its ends, or an end that is held or that lies over a dip. The isotope ratio is from the harmonic partition functions of the modes above. An error of 0.1 eV is a factor of 18 at 125 °C, and of 6 at 400 °C.", "forward at 125 °C": {"log10_per_second": {"HSE06": 2.3, "HISS": 2.3, "r²SCAN": 2.6, "RPBE": 3.1}, "spread_in_decades": 0.8, "rate_over_that_with_D_for_every_moving_H": 3.0}, "forward at 400 °C": {"log10_per_second": {"HSE06": 6.9, "HISS": 6.9, "r²SCAN": 7.0, "RPBE": 7.3}, "spread_in_decades": 0.4, "rate_over_that_with_D_for_every_moving_H": 2.0}}, "electrons_in_HSE06": {"gap of monolayer WSe₂, eV": 1.75, "start": {"iao_charges": {"H221": 0.4, "O162": -0.67, "O166": -0.88}}, "top": {"iao_charges": {"H221": 0.38, "O162": -0.77, "O166": -0.84}}, "end": {"iao_charges": {"H221": 0.4, "O162": -0.86, "O166": -0.78}}}, "ends_in_HSE06": {"start": [{"atom": "H221", "bonds_angstrom": {"O162": 1.012}}, {"atom": "O162", "bonds_angstrom": {"H218": 0.963, "H221": 1.012, "Al68": 1.905}, "bond_angles_degrees": [106.9, 110.3, 118.9]}, {"atom": "O166", "bonds_angstrom": {"Al82": 1.826, "Al64": 1.9, "Al68": 1.919, "Al87": 2.064}, "bond_angles_degrees": [85.4, 87.4, 91.1, 108.5, 123.8, 127.3]}], "end": [{"atom": "H221", "bonds_angstrom": {"O166": 0.985}}, {"atom": "O162", "bonds_angstrom": {"H218": 0.962, "Al68": 1.735}, "bond_angles_degrees": [111.4]}, {"atom": "O166", "bonds_angstrom": {"H221": 0.985, "Al82": 1.845, "Al64": 1.847}, "bond_angles_degrees": [108.7, 120.4, 129.7]}]}, "near_atoms_in_HSE06_angstrom": {"start": {"H221": [-0.86, -0.9, 0.77], "O166": [0.16, 0.34, -1.34], "O162": [0.13, -1.1, 0.8], "H218": [0.54, -0.42, 1.34], "Al68": [0.82, -1.42, -0.95], "Al82": [1.45, 1.56, -0.88], "H219": [-2.25, 0.56, 0.81], "O122": [2.6, 0.4, -0.23], "Al64": [-1.44, 0.8, -2.26], "O161": [-2.42, -0.4, 0.64], "H220": [-1.27, 2.54, 0.64], "O187": [-0.41, -2.75, -1.06], "O118": [-1.67, -0.95, -2.61], "O134": [-2.18, 2.22, 0.57], "O145": [0.93, 3.01, -0.13], "O196": [1.48, -1.4, -2.74], "Se5": [-0.43, 0.52, 3.4], "O190": [1.95, 1.64, -2.55], "Al87": [1.03, 0.28, -3.22], "O195": [2.06, -2.75, -0.52], "O153": [-3.23, 0.92, -1.66], "O133": [-1.54, 2.68, -2.11], "O130": [-0.44, 1.01, -3.75], "Se3": [1.24, -2.37, 3.36], "O205": [-0.11, -1.43, -4.94], "Al88": [-4.72, 0.49, -3.72], "Al110": [-0.71, -2.54, -6.43]}, "top, those over 0.1 Å from the start": {"H221": [0.0, 0.0, 0.0], "O166": [-0.03, 0.54, -1.04], "O162": [0.54, -0.86, 0.72], "H218": [1.3, -0.43, 1.14], "Al68": [1.02, -1.55, -0.89], "H219": [-2.33, 0.49, 0.93], "O122": [2.67, 0.44, -0.3], "O161": [-2.64, -0.41, 0.75], "O187": [-0.3, -2.76, -1.02], "O118": [-1.57, -0.91, -2.58], "O145": [1.09, 3.03, -0.18], "O196": [1.59, -1.37, -2.64], "Se5": [-0.63, 0.46, 3.35], "O190": [1.88, 1.47, -2.66], "Al87": [1.0, 0.11, -3.5], "O195": [2.19, -2.88, -0.51], "Se3": [1.03, -2.42, 3.32], "O205": [0.21, -1.21, -4.8], "Al88": [-4.63, 0.53, -3.66], "Al110": [-0.7, -2.59, -6.53]}, "end, those over 0.1 Å from the start": {"H221": [-0.3, 0.23, -0.19], "O166": [-0.15, 0.72, -1.03], "O162": [0.72, -0.86, 0.68], "H218": [1.48, -0.36, 0.98], "Al68": [1.01, -1.65, -0.84], "H219": [-2.34, 0.57, 0.85], "O122": [2.74, 0.64, -0.21], "Al64": [-1.5, 0.91, -2.27], "O161": [-2.57, -0.35, 0.63], "O187": [-0.33, -2.79, -1.0], "O118": [-1.57, -0.88, -2.56], "O196": [1.56, -1.34, -2.56], "Se5": [-0.56, 0.4, 3.33], "O190": [1.84, 1.47, -2.6], "Al87": [0.97, 0.11, -3.46], "O195": [2.19, -2.96, -0.52], "O153": [-3.36, 0.92, -1.83], "O133": [-1.68, 2.78, -2.17], "O130": [-0.45, 1.12, -3.69], "Se3": [1.1, -2.47, 3.31], "O205": [0.18, -1.2, -4.75], "Al88": [-4.57, 0.57, -3.56], "Al110": [-0.72, -2.59, -6.55]}}, "other_routes_in_r²SCAN": ["Its end relaxed to the start's bonds, or most of the way."], "run_times": ["r²SCAN relaxation in our DFT code (220 atoms): 133 s on 16 vCPUs (AMD EPYC).", "r²SCAN single point with a search for lower states in our DFT code (220 atoms): 331 s on 16 vCPUs (AMD EPYC).", "sketches of the reaction's routes from a model of springs: 4 s on 2 vCPUs (AMD EPYC).", "searches for saddles and their ends with a learned potential, and not DFT (220 atoms): 36 s on one shared H100.", "r²SCAN single point in our DFT code, 3 runs (220 atoms): 39 to 44 s each on 16 vCPUs (AMD EPYC).", "r²SCAN relaxation of a reaction's end in our DFT code, 4 runs (220 atoms): 108 to 289 s each on 16 vCPUs (AMD EPYC).", "r²SCAN elastic band in our DFT code (220 atoms): 1,103 s on 16 vCPUs (Intel Xeon 6975P-C).", "r²SCAN single point with a search for lower states in our DFT code, 3 runs (220 atoms): 19 s each on one H100.", "HSE06 relaxation in our DFT code (220 atoms): 34 s on one H200.", "HSE06 single point with a search for lower states in our DFT code (220 atoms): 45 s on one H200.", "HSE06 relaxation of a reaction's end in our DFT code, 2 runs (220 atoms): 23 to 25 s each on one H100.", "HSE06 elastic band in our DFT code (220 atoms): 100 s on one H100.", "HSE06 single point with a search for lower states in our DFT code, 3 runs (220 atoms): 40 to 41 s each on one H100.", "HISS single point with a search for lower states in our DFT code, 4 runs (220 atoms): 61 to 72 s each on one H100.", "RPBE single point with a search for lower states in our DFT code, 3 runs (220 atoms): 10 to 11 s each on one H100.", "RPBE single point with a search for lower states in our DFT code (220 atoms): 121 s on 16 vCPUs (AMD EPYC).", "r²SCAN displacements of hydrogen in our DFT code, 3 runs (220 atoms): 198 to 233 s each on 16 vCPUs (AMD EPYC 9755, Intel Xeon 6975P-C)."]}